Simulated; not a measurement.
{"formula": "AgHf2TeO8", "space_group": "Cmmm", "property": "effective masses", "method": {"name": "r²SCAN without spin–orbit coupling or phonons, as the bare bands' conductivity masses, averaged over each edge's carriers at 300 K", "program": "The DFT code and BoltzTraP2 26.3.1", "known_error": "We have no test on magnets, whose masses depend strongly on the functional."}, "notes": ["A carrier's mass is the harmonic mean over directions.", "The distance to the next band is the least at one k-point, among the states within 0.1 eV of the edge.", "The moments are held in their order, which a real crystal may have lost at 300 K. Another order, even of nearly the same energy, can halve or double a heavy mass.", "The remaining notes are on the crystal's structure and ground state.", "r²SCAN can choose the wrong magnetic order, or give one to a crystal that really has none."], "caution": "Some of these results are doubtful; see the notes after them.", "values": {"electron_mass_mₑ": 2.8, "electron_masses_by_direction_mₑ": {"along c": 2.0, "along a": 2.3, "along b": 7.9}, "electron_density_of_states_mass_mₑ": 5.5, "effective_density_of_conduction_states_at_300_K_per_cm3": 3.2e+20, "distance_to_the_next_conduction_band_of_its_spin_eV": 1.58, "hole_mass_mₑ": 1.3, "hole_masses_by_direction_mₑ": {"along c": 0.62, "along b": 1.4, "along a": 35}, "hole_density_of_states_mass_mₑ": 4.4, "effective_density_of_valence_states_at_300_K_per_cm3": 2.4e+20, "distance_to_the_next_valence_band_of_its_spin_eV": 0.05}, "structure": {"cell": {"a": 6.658, "b": 6.714, "c": 6.624}, "sites": [["Ag", "2a", 0, 0, 0], ["Hf", "4l", 0, 0.5, 0.2456], ["Te", "2d", 0, 0, 0.5], ["O", "4g", 0.3137, 0, 0], ["O", "4h", 0.292, 0, 0.5], ["O", "8n", 0, 0.1966, 0.2912]], "relaxed_in": "r²SCAN", "starting_structure": "a calculated one from the Alexandria database"}, "ground_state": {"method": "r²SCAN", "program": "dft", "energy_above_hull_meV_per_atom": 36, "magnetic_order": "antiferromagnetic"}, "notes_on_the_results": {"notes": ["The gap of these bands, 0.67 eV, is well under HSE06's, 2.09, so their edges may be other states than the real ones, or have other shapes.", "The magnetic cell is twice as large as the crystal's primitive cell. That folds the bands, so the next band can be the same one, brought from another wavevector.", "The remaining notes are on the crystal's structure and ground state.", "Without a U, the gap in r²SCAN of a compound with moments on an open d shell can be several times too narrow."]}, "run_times": {"this_property": ["r²SCAN single point with band energies, 6 runs (24 atoms, 384 k-points, spin-polarised): from 53 s (bands at 1 k-point) to 3.3 min (bands at 320 k-points) on 16 vCPUs (AMD EPYC), summing to 11 min.", "BoltzTraP2, band interpolation and Boltzmann transport (24 atoms, 8 bands, 577 irreducible k-points): 7 s on 4 vCPUs (Intel Xeon).", "Together these used 3.0 vCPU-hours."]}}